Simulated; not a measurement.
{"conductor": "Cu (fcc)", "boundary": "Σ31 (7-32)[11-2] symmetric tilt boundary", "disorientation_deg": 52.2, "series": ["The resistance of grain boundaries in Cu (fcc): symmetric tilt about [11-2]", "The resistance of the Σ31 (7-32)[11-2] symmetric tilt boundary in cubic conductors"], "method": "Landauer transmission at zero bias between two semi-infinite perfect crystals, from plane-wave PAW DFT in our DFT code, in r²SCAN, PBEsol and LAK (the meta-GGA of Lebeda, Aschebrock and Kümmel), all on one structure. The junction's potential comes from a slab of 239 atoms, with about 15 Å or more of each crystal, k-points that span 38 Å or more, a Gaussian smearing of 0.1 eV and no search for lower electronic states. The program then solved that slab again with Fermi–Dirac occupations at 300 K, on k-points that it chose for an error of 1% in the resistance (202 inequivalent ones in r²SCAN, where the table of runs counts the first run's). Each crystal's potential comes from a bulk run of its own. The plane waves fade out smoothly around 450 eV in r²SCAN, 360 eV in PBEsol and 570 eV in LAK. The conductance per area, G, is averaged over the electrons' energies at 300 K, with the atoms at rest, and is summed over 1,454 inequivalent k-points in r²SCAN, which the program refined. With G₁ and G₂ the perfect crystals' ballistic conductances, the specific resistance is 1/G − (1/G₁ + 1/G₂)/2, a formula that takes the arriving electrons' directions to be randomised. 1 fΩ m² is 10⁻¹⁵ Ω m².", "structure_found_by": "The clean boundary is flat, ordered and at 0 K. 1,690 trials on interatomic potentials, ranked by the learned potential PET-MAD, proposed its forms. r²SCAN relaxed the best in a periodic bicrystal, whose boundaries are about 13 Å apart, and this is the lowest that ended soundly, or the simplest that ties with it. It was then set between two perfect crystals at r²SCAN's lattice, which were held at the offset of that bicrystal's grains, and r²SCAN relaxed the 24 Å between them again, in a slab with about 7 Å or more of each.", "tests": "On 15 ordered grain boundaries in 11 conductors, 25 Å of each crystal in the slab changed the resistance by at most 0.5%. Relaxing a region about 10 Å thicker around each of those boundaries changed its resistance by at most 2%. As a second code, SIESTA with TBtrans repeated 200 of our smaller ordered boundaries in PBEsol, on the same structures and by the same formula. Of those, 95 had a guest, and 183 were drawn at random. It gave no result on 2 more. Our DFT code's whole resistance differed from SIESTA's by a median 1.3%, and by at most 20%.", "lab_check": "This method missed its lab check. As a share of what measured polycrystals show for each boundary crossed, which is itself uncertain by up to twofold, the median resistance of clean coincidence boundaries was about 90% in Al, 20% in Cu and 20% in Ni. Against less certain measurements it was about 50% in Au and 80% in Mo. Aluminium's coherent twin resisted 9 times as much as in its one measurement, in each of two programs. Earlier studies by this method missed too, as real boundaries in bulk metals resisted more than the calculated ones.", "doubts": ["Some of these results are doubtful; see the notes after them."], "results": {"r²SCAN": {"specific_resistance_fOhm_m2": 0.0937, "conductance_per_fOhm_m2": 1.028, "perfect_crystal's_ballistic_conductance_per_fOhm_m2": 1.14, "percent_of_channels_reflected": 9.64, "program's_estimate_of_the_k_sum's_error_in_the_conductance_percent": 0.3}, "PBEsol": {"specific_resistance_fOhm_m2": 0.0933, "conductance_per_fOhm_m2": 1.031, "perfect_crystal's_ballistic_conductance_per_fOhm_m2": 1.14, "percent_of_channels_reflected": 9.62, "program's_estimate_of_the_k_sum's_error_in_the_conductance_percent": 0.3}, "LAK": {"specific_resistance_fOhm_m2": 0.0968, "conductance_per_fOhm_m2": 1.023, "perfect_crystal's_ballistic_conductance_per_fOhm_m2": 1.14, "percent_of_channels_reflected": 9.91, "program's_estimate_of_the_k_sum's_error_in_the_conductance_percent": 0.3}}, "range_across_methods_as_percent_of_their_mean": 3.8, "resistivity_that_one_such_boundary_across_a_line_every_10_nm_would_add_uOhm_cm": {"r²SCAN": 0.937, "PBEsol": 0.933, "LAK": 0.968}, "the_boundary": {"about": "In r²SCAN, for the clean boundary in the periodic bicrystal. A bond joins atoms within 3.05 Å. An atom is disturbed if its neighbours lie, as a root mean square, over a tenth of the shortest bond from their places in either grain. The grains are distorted even in their middles, so the bicrystal's two boundaries interact. ", "lattice_constants_A": [3.576, 3.576, 3.576], "energy_J_m2": 0.792, "excess_volume_A3_per_A2": 0.14, "repeat's_area_A2": 50.3, "the_boundary's_plane_is": "a mirror", "disturbed_atoms_per_nm2": 37.7, "net_bonds_missing_per_nm2": 7.9, "shortest_distances_A": {"bicrystal": {"Cu–Cu": 2.28}, "bulk": {"Cu–Cu": 2.53}}}, "its_electrons": {"method": "r²SCAN", "percent_reflected_at_0.15_eV_below_the_Fermi_level_at_it_and_0.15_eV_above": [8.8, 9.6, 11], "least_and_most_Bader_charge_e": {"between_the_crystals": {"Cu": [-0.07, 0.08]}, "in_the_lower_crystal": {"Cu": 0.0}}}, "structure": {"repeat_in_the_plane_A": [[4.3793, 0.0, 0.0], [-1.4598, 11.4941, 0.0]], "lower_crystal": {"fills_the_heights_below_A": 0.408, "vectors_A": [[-4.3793, 0.0, 0.0], [1.4598, -11.4941, 0.0], [0.7299, -2.4101, 0.2271]], "atoms_A": [["Cu", 3.284, 6.952, 6.198]]}, "atoms_between_A": [["Cu", 1.093, 9.736, 0.509], ["Cu", 1.828, 7.321, 0.741], ["Cu", 2.558, 4.909, 0.974], ["Cu", 3.281, 2.5, 1.207], ["Cu", 4.007, 0.094, 1.428], ["Cu", -1.098, 9.18, 1.644], ["Cu", -0.358, 6.762, 1.876], ["Cu", 0.37, 4.348, 2.11], ["Cu", 1.087, 1.942, 2.337], ["Cu", 0.352, 11.033, 2.554], ["Cu", 1.092, 8.627, 2.764], ["Cu", 1.835, 6.203, 3.005], ["Cu", 2.559, 3.789, 3.248], ["Cu", 3.271, 1.382, 3.482], ["Cu", 2.535, 10.477, 3.69], ["Cu", 3.281, 8.07, 3.894], ["Cu", -0.348, 5.641, 4.143], ["Cu", 0.368, 3.226, 4.389], ["Cu", 1.072, 0.823, 4.616], ["Cu", 0.34, 9.924, 4.813], ["Cu", 1.094, 7.521, 5.007], ["Cu", 1.849, 5.081, 5.275], ["Cu", 2.555, 2.662, 5.529], ["Cu", 3.251, 0.261, 5.761], ["Cu", 2.525, 9.372, 5.946], ["Cu", 3.287, 6.97, 6.131], ["Cu", -0.331, 4.514, 6.42], ["Cu", 0.358, 2.095, 6.679], ["Cu", -0.41, 11.2, 6.9], ["Cu", 0.336, 8.829, 7.061], ["Cu", 1.097, 6.429, 7.229], ["Cu", 1.87, 3.94, 7.554], ["Cu", 2.54, 1.516, 7.829], ["Cu", 1.771, 10.646, 8.064], ["Cu", 2.525, 8.282, 8.193], ["Cu", 3.274, 5.88, 8.343], ["Cu", -0.312, 3.358, 8.716], ["Cu", 0.332, 0.948, 9.003], ["Cu", -0.407, 10.099, 9.188], ["Cu", 0.338, 7.74, 9.282], ["Cu", 1.063, 5.334, 9.399], ["Cu", 1.886, 2.741, 9.848], ["Cu", 2.505, 0.395, 10.255], ["Cu", 1.8, 9.549, 10.36], ["Cu", 2.518, 7.179, 10.421], ["Cu", 3.202, 4.773, 10.505], ["Cu", 4.045, 2.146, 11.057], ["Cu", -1.105, 11.321, 11.382], ["Cu", -0.367, 8.96, 11.418], ["Cu", 0.324, 6.579, 11.441], ["Cu", 0.975, 4.174, 11.486], ["Cu", 1.689, 1.699, 12.623], ["Cu", 1.09, 10.792, 12.623], ["Cu", 1.826, 8.383, 12.623], ["Cu", 2.499, 6.008, 12.623], ["Cu", 3.139, 3.674, 12.623], ["Cu", 0.975, 4.174, 13.76], ["Cu", 0.324, 6.579, 13.804], ["Cu", -0.367, 8.96, 13.828], ["Cu", -1.105, 11.321, 13.863], ["Cu", 4.045, 2.146, 14.189], ["Cu", 3.202, 4.773, 14.74], ["Cu", 2.518, 7.179, 14.825], ["Cu", 1.8, 9.549, 14.885], ["Cu", 2.505, 0.395, 14.991], ["Cu", 1.886, 2.741, 15.398], ["Cu", 1.063, 5.334, 15.846], ["Cu", 0.338, 7.74, 15.964], ["Cu", -0.407, 10.099, 16.058], ["Cu", 0.332, 0.948, 16.243], ["Cu", -0.312, 3.358, 16.53], ["Cu", 3.274, 5.88, 16.902], ["Cu", 2.525, 8.282, 17.053], ["Cu", 1.771, 10.646, 17.182], ["Cu", 2.54, 1.516, 17.417], ["Cu", 1.87, 3.94, 17.692], ["Cu", 1.097, 6.429, 18.017], ["Cu", 0.336, 8.829, 18.184], ["Cu", -0.41, 11.2, 18.345], ["Cu", 0.358, 2.095, 18.567], ["Cu", -0.331, 4.514, 18.825], ["Cu", 3.287, 6.97, 19.115], ["Cu", 2.525, 9.372, 19.299], ["Cu", 3.251, 0.261, 19.485], ["Cu", 2.555, 2.662, 19.716], ["Cu", 1.849, 5.081, 19.97], ["Cu", 1.094, 7.521, 20.238], ["Cu", 0.34, 9.924, 20.433], ["Cu", 1.072, 0.823, 20.629], ["Cu", 0.368, 3.226, 20.856], ["Cu", -0.348, 5.641, 21.102], ["Cu", 3.281, 8.07, 21.351], ["Cu", 2.535, 10.477, 21.556], ["Cu", 3.271, 1.382, 21.764], ["Cu", 2.559, 3.789, 21.997], ["Cu", 1.835, 6.203, 22.241], ["Cu", 1.092, 8.627, 22.482], ["Cu", 0.352, 11.033, 22.691], ["Cu", 1.087, 1.942, 22.908], ["Cu", 0.37, 4.348, 23.135], ["Cu", -0.358, 6.762, 23.37], ["Cu", -1.098, 9.18, 23.602], ["Cu", 4.007, 0.094, 23.818], ["Cu", 3.281, 2.5, 24.039], ["Cu", 2.558, 4.909, 24.271], ["Cu", 1.828, 7.321, 24.505], ["Cu", 1.093, 9.736, 24.736]], "upper_crystal": {"fills_the_heights_above_A": 24.838, "vectors_A": [[4.3793, 0.0, 0.0], [-1.4598, 11.4941, 0.0], [-0.7299, 2.4101, 0.2271]], "atoms_A": [["Cu", -0.365, 4.542, 18.821]]}}, "notes_on_the_results": {"doubts": ["Few or none of the search's random starts led straight to this form, so a lower one may well exist."]}, "run_times": ["r²SCAN relaxation between two leads, in our DFT code (169 atoms): 19 s on one H200.", "r²SCAN transmission in our DFT code (239 atoms): 2,610 s on one H200.", "PBEsol transmission in our DFT code (239 atoms): 1,668 s on one H200.", "LAK transmission in our DFT code (239 atoms): 3,836 s on one H200."]}